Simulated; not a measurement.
{"material": "amorphous Ge₀.₆Al₀.₄O₁.₃₁N₀.₃₃ on Si", "family": "amorphous insulators on silicon, germanium and other cubic channels", "design": {"channel": "Si", "host": "Ge", "guest": "Al", "share": 0.4, "nitrogen": 0.2}, "what": "one periodic stack of amorphous Ge₀.₆Al₀.₄O₁.₃₁N₀.₃₃ and Si(001), with two interfaces", "formula": "Al20Ge30N20O76Si88", "method": "A stack is periodic, with two abrupt interfaces on Si(001), and has no native oxide, interlayer, hydrogen or fixed charge. The insulator has just enough extra anions to take the electrons of the faces' cut bonds. The insulator was melted and quenched between the faces by the learned potential PET-MAD, with every mass set to 25 u, under restraints that keep the channel whole, its back bonds free of anions, the anions apart and the film unpolarised. Then r²SCAN relaxed it for up to about eight steps at one k-point, with the channel's inner planes held, and lined up the two sides by the potentials at their atoms. The insulator's edges are medians over 6 cells of the glass alone, which PET-MAD quenched and r²SCAN relaxed. They are from PBE0 with 1/ε∞ of exact exchange, in one snapshot of PET-MAD's zero-point and 300 K vibrations. The channel's edges are HSE06's at r²SCAN's lattice, with the valence edge raised as spin–orbit coupling raises r²SCAN's. The code is our DFT code, but for the channel's lattice and spin–orbit shift and the glass's ε∞, which are VASP's.", "check_against_measurements": {"summary": "This method failed its check, against internal photoemission from one group on 12 channels and photoemission from seven groups on silicon. Between channels, a change in the insulator's conduction edge over the channel's valence edge was 0.68 eV off (root mean square), where 0.5 was allowed and predicting no change gives 0.70. A change of insulator was 0.69 eV off for electrons, against 0.64, and 0.87 for holes, against 0.92. Without silica, both were about twice as far off as predicting no change. Against internal photoemission, the conduction edges of insulators other than silica lay 0.5 eV too low on silicon, on average, and 0.5 eV too high on germanium. Barriers for holes were 0.7 eV too high on average, and Al₂O₃'s and HfO₂'s on silicon 0.9 to 2.3 eV too high. Nine of the alloy channels weren't compared, SiGe among them. The channel's gap, which the barrier for electrons subtracts, is unchecked, as are the density, the permittivity and the bonds.", "properties": {}}, "caveats": ["The potential feels no long-range field, and it sets where the ions near the interface end up, and so the interface's dipole. Melting eight pairs again in r²SCAN moved their mean barriers by up to 0.7 eV, and the standard errors leave that out.", "A stack has a gap if r²SCAN gives it over 0.3 eV at its one k-point. The others are averaged in, and the mean is unsound if they are the majority.", "By our own rule, a cell is partly crystallised if its cations' strongest Bragg peak is over half a perfect crystal's. Glassy ones have 0.15 to 0.4 of it, and some lie between.", "The hybrid's gaps of these glasses can miss those of real films by about 2 eV either way. Silica's is 9.9 eV against a measured 8.9 (Afanas'ev and Stesmans, 2000)."], "this_stack": {"electron_barrier_ev": null, "hole_barrier_ev": null, "r2scan_gap_at_one_k_point_ev": 0.015}, "mean_of_all_stacks": {"electron_barrier_ev": null, "hole_barrier_ev": null, "percent_with_a_gap": 20.0}, "partly_crystallised": false, "strongest_bragg_peak_of_the_cations": 0.201, "mean_atom_of_the_channel_faces": {"bonds_to_insulator_anions": 1.938, "bonds_to_insulator_cations": 0.062, "bonds_along_the_face": 0.0, "share_with_under_four_bonds": 0.062}, "largest_force_left_ev_angstrom": 0.102, "quench_ps": 14.4, "structure_from_learned_potential": {"lattice_angstrom": [[10.88, 0.0, 0.0], [0.0, 10.88, 0.0], [0.0, 0.0, 32.95]], "sites_fractional": [["Si", 0.9806, 0.9885, 0.4144], ["Si", 0.2663, 0.2842, 0.4159], ["Si", 0.0165, 0.4757, 0.4051], ["Si", 0.2556, 0.7832, 0.4123], ["Si", 0.4789, 0.9776, 0.4145], ["Si", 0.7923, 0.2816, 0.4216], ["Si", 0.4796, 0.4894, 0.4164], ["Si", 0.7849, 0.7777, 0.4024], ["Si", 0.1355, 0.3606, 0.364], ["Si", 0.3752, 0.1298, 0.3763], ["Si", 0.1199, 0.8865, 0.3695], ["Si", 0.3677, 0.6288, 0.3745], ["Si", 0.6337, 0.3787, 0.3783], ["Si", 0.8742, 0.1334, 0.3737], ["Si", 0.6207, 0.8767, 0.3706], ["Si", 0.8888, 0.619, 0.3697], ["Si", 0.9972, 0.2429, 0.3284], ["Si", 0.2532, 0.0079, 0.331], ["Si", 0.0037, 0.7546, 0.329], ["Si", 0.2534, 0.5039, 0.3294], ["Si", 0.5055, 0.253, 0.334], ["Si", 0.7513, 0.0056, 0.3313], ["Si", 0.4971, 0.7457, 0.3308], ["Si", 0.7488, 0.4996, 0.3317], ["Si", 0.125, 0.125, 0.2889], ["Si", 0.375, 0.375, 0.2889], ["Si", 0.125, 0.625, 0.2889], ["Si", 0.375, 0.875, 0.2889], ["Si", 0.625, 0.125, 0.2889], ["Si", 0.875, 0.375, 0.2889], ["Si", 0.625, 0.625, 0.2889], ["Si", 0.875, 0.875, 0.2889], ["Si", 0.0, 0.0, 0.2476], ["Si", 0.25, 0.25, 0.2476], ["Si", 0.0, 0.5, 0.2476], ["Si", 0.25, 0.75, 0.2476], ["Si", 0.5, 0.0, 0.2476], ["Si", 0.75, 0.25, 0.2476], ["Si", 0.5, 0.5, 0.2476], ["Si", 0.75, 0.75, 0.2476], ["Si", 0.125, 0.375, 0.2064], ["Si", 0.375, 0.125, 0.2064], ["Si", 0.125, 0.875, 0.2064], ["Si", 0.375, 0.625, 0.2064], ["Si", 0.625, 0.375, 0.2064], ["Si", 0.875, 0.125, 0.2064], ["Si", 0.625, 0.875, 0.2064], ["Si", 0.875, 0.625, 0.2064], ["Si", 0.0, 0.25, 0.1651], ["Si", 0.25, 0.0, 0.1651], ["Si", 0.0, 0.75, 0.1651], ["Si", 0.25, 0.5, 0.1651], ["Si", 0.5, 0.25, 0.1651], ["Si", 0.75, 0.0, 0.1651], ["Si", 0.5, 0.75, 0.1651], ["Si", 0.75, 0.5, 0.1651], ["Si", 0.125, 0.125, 0.1238], ["Si", 0.375, 0.375, 0.1238], ["Si", 0.125, 0.625, 0.1238], ["Si", 0.375, 0.875, 0.1238], ["Si", 0.625, 0.125, 0.1238], ["Si", 0.875, 0.375, 0.1238], ["Si", 0.625, 0.625, 0.1238], ["Si", 0.875, 0.875, 0.1238], ["Si", 0.0042, 0.9988, 0.082], ["Si", 0.2519, 0.247, 0.0797], ["Si", 0.0032, 0.499, 0.0814], ["Si", 0.2492, 0.7478, 0.0816], ["Si", 0.4987, 0.0017, 0.0812], ["Si", 0.7542, 0.2431, 0.0837], ["Si", 0.5023, 0.4999, 0.0827], ["Si", 0.7478, 0.7489, 0.081], ["Si", 0.1316, 0.3796, 0.0387], ["Si", 0.3745, 0.1174, 0.0357], ["Si", 0.1251, 0.8723, 0.0391], ["Si", 0.3768, 0.6233, 0.041], ["Si", 0.626, 0.3645, 0.0446], ["Si", 0.8795, 0.1234, 0.0413], ["Si", 0.6235, 0.879, 0.0398], ["Si", 0.8727, 0.6183, 0.0401], ["Si", 0.9919, 0.2626, 0.9996], ["Si", 0.2684, 0.9676, 0.9933], ["Si", 0.9746, 0.7673, 0.9997], ["Si", 0.2843, 0.4807, 0.9945], ["Si", 0.4909, 0.2659, 0.9983], ["Si", 0.7714, 0.9824, 0.9982], ["Si", 0.4812, 0.767, 0.9993], ["Si", 0.7675, 0.4619, 0.0023], ["O", 0.3253, 0.5821, 0.6003], ["Al", 0.9973, 0.6162, 0.7061], ["Ge", 0.6637, 0.805, 0.8517], ["O", 0.2177, 0.001, 0.9482], ["Al", 0.5381, 0.901, 0.5001], ["Ge", 0.2429, 0.5187, 0.8998], ["Al", 0.9897, 0.4804, 0.7887], ["N", 0.7029, 0.6344, 0.6357], ["N", 0.6211, 0.6465, 0.7324], ["O", 0.0242, 0.4553, 0.5036], ["N", 0.8833, 0.3669, 0.9823], ["O", 0.6236, 0.6657, 0.8788], ["Ge", 0.323, 0.6191, 0.6522], ["O", 0.8193, 0.4531, 0.5853], ["O", 0.748, 0.7811, 0.5594], ["O", 0.6452, 0.0022, 0.5283], ["Al", 0.1282, 0.333, 0.5012], ["N", 0.8184, 0.4763, 0.7749], ["Ge", 0.1336, 0.0177, 0.8304], ["O", 0.7215, 0.9873, 0.6101], ["O", 0.8312, 0.1247, 0.8726], ["Ge", 0.6, 0.1328, 0.8106], ["Al", 0.6345, 0.6887, 0.5859], ["Ge", 0.6114, 0.6048, 0.4988], ["O", 0.7176, 0.8944, 0.8896], ["N", 0.2616, 0.5461, 0.9507], ["Al", 0.7223, 0.1456, 0.5099], ["Al", 0.869, 0.9856, 0.6368], ["Ge", 0.7162, 0.9002, 0.7633], ["Ge", 0.7238, 0.6136, 0.7761], ["O", 0.0796, 0.5499, 0.5951], ["N", 0.1964, 0.6578, 0.5237], ["O", 0.6953, 0.0013, 0.8042], ["O", 0.8599, 0.0444, 0.5226], ["O", 0.1622, 0.4265, 0.7935], ["O", 0.7401, 0.3621, 0.6596], ["Al", 0.212, 0.4354, 0.7399], ["O", 0.9405, 0.6539, 0.4693], ["O", 0.7882, 0.2385, 0.732], ["O", 0.0051, 0.6332, 0.8069], ["O", 0.889, 0.5686, 0.91], ["O", 0.5002, 0.1343, 0.7674], ["Al", 0.1796, 0.8856, 0.6835], ["Ge", 0.2894, 0.4182, 0.8262], ["O", 0.0734, 0.7684, 0.7004], ["N", 0.222, 0.3782, 0.5471], ["O", 0.5912, 0.5639, 0.8057], ["N", 0.2895, 0.277, 0.7328], ["O", 0.2934, 0.7876, 0.6567], ["Ge", 0.0801, 0.4585, 0.638], ["O", 0.3768, 0.8667, 0.9849], ["O", 0.3848, 0.8752, 0.5154], ["O", 0.4436, 0.0008, 0.6279], ["Ge", 0.5901, 0.9872, 0.6474], ["Ge", 0.4926, 0.534, 0.7301], ["Al", 0.421, 0.9558, 0.843], ["O", 0.3821, 0.3669, 0.993], ["O", 0.1996, 0.2751, 0.4586], ["O", 0.022, 0.9114, 0.8108], ["O", 0.0695, 0.1813, 0.9673], ["O", 0.3719, 0.8746, 0.4198], ["N", 0.7018, 0.4889, 0.9562], ["O", 0.1961, 0.5255, 0.6724], ["Ge", 0.438, 0.2811, 0.7577], ["Al", 0.8117, 0.0114, 0.9082], ["Ge", 0.7059, 0.4293, 0.5471], ["N", 0.1082, 0.1244, 0.8746], ["Ge", 0.7784, 0.9357, 0.5599], ["O", 0.1627, 0.1234, 0.7915], ["O", 0.109, 0.9347, 0.5314], ["N", 0.5604, 0.3803, 0.7387], ["O", 0.5371, 0.0032, 0.4579], ["Al", 0.7621, 0.2164, 0.6806], ["O", 0.5054, 0.7743, 0.5978], ["O", 0.7481, 0.205, 0.4608], ["N", 0.74, 0.4901, 0.4952], ["O", 0.9436, 0.7857, 0.876], ["O", 0.7362, 0.0415, 0.9558], ["O", 0.1377, 0.6293, 0.8822], ["O", 0.3568, 0.551, 0.8531], ["Ge", 0.8697, 0.4192, 0.9288], ["O", 0.1231, 0.5345, 0.4334], ["O", 0.9599, 0.9758, 0.9284], ["O", 0.0603, 0.2031, 0.527], ["O", 0.342, 0.528, 0.7499], ["O", 0.8904, 0.1371, 0.6546], ["O", 0.0575, 0.4964, 0.7358], ["O", 0.5134, 0.8313, 0.8346], ["Al", 0.0518, 0.1555, 0.6607], ["O", 0.6437, 0.1083, 0.6751], ["Al", 0.6225, 0.3618, 0.9255], ["O", 0.0708, 0.1806, 0.7114], ["O", 0.6891, 0.2696, 0.5415], ["O", 0.4999, 0.09, 0.8497], ["Ge", 0.0228, 0.0542, 0.5055], ["O", 0.2668, 0.9366, 0.8421], ["O", 0.1959, 0.1076, 0.585], ["O", 0.871, 0.6895, 0.7287], ["N", 0.9005, 0.398, 0.4312], ["O", 0.8597, 0.8606, 0.9938], ["O", 0.9448, 0.5237, 0.6616], ["O", 0.0355, 0.7242, 0.9574], ["Al", 0.1038, 0.6381, 0.4753], ["Ge", 0.7868, 0.4934, 0.6363], ["Ge", 0.1566, 0.258, 0.5786], ["N", 0.7717, 0.764, 0.8069], ["O", 0.5552, 0.2487, 0.9546], ["Ge", 0.1989, 0.134, 0.7387], ["O", 0.4141, 0.3359, 0.8097], ["O", 0.103, 0.9925, 0.6474], ["O", 0.5111, 0.5463, 0.4601], ["O", 0.9591, 0.3366, 0.8323], ["Ge", 0.7164, 0.3454, 0.7633], ["N", 0.6902, 0.2699, 0.8127], ["O", 0.3815, 0.3778, 0.4214], ["O", 0.8709, 0.8809, 0.4222], ["Al", 0.3827, 0.8587, 0.6138], ["O", 0.7583, 0.346, 0.8953], ["O", 0.942, 0.9524, 0.5898], ["N", 0.5901, 0.5564, 0.5518], ["O", 0.1854, 0.7656, 0.4547], ["Ge", 0.9205, 0.8484, 0.7208], ["O", 0.5429, 0.7057, 0.9604], ["N", 0.0431, 0.0528, 0.4537], ["Ge", 0.8912, 0.5022, 0.4773], ["Ge", 0.0743, 0.2901, 0.8693], ["Al", 0.1135, 0.9685, 0.5899], ["Ge", 0.0836, 0.0707, 0.9274], ["Ge", 0.0071, 0.676, 0.9077], ["O", 0.5918, 0.8519, 0.6772], ["O", 0.61, 0.7607, 0.486], ["Ge", 0.2116, 0.5421, 0.5635], ["O", 0.007, 0.3456, 0.9137], ["O", 0.2426, 0.8589, 0.5844], ["N", 0.2196, 0.3715, 0.8734], ["Ge", 0.9454, 0.7709, 0.823], ["N", 0.0944, 0.2959, 0.6287], ["O", 0.5344, 0.4728, 0.9003], ["O", 0.236, 0.9858, 0.7206], ["Al", 0.8126, 0.2638, 0.8501], ["Ge", 0.6094, 0.6903, 0.6777], ["Al", 0.6108, 0.603, 0.9284], ["O", 0.8604, 0.8741, 0.6724], ["Ge", 0.2444, 0.8184, 0.5304], ["Al", 0.5247, 0.5542, 0.8525], ["N", 0.4647, 0.5932, 0.6774]]}, "structure_after_r2scan": {"lattice_angstrom": [[10.88, 0.0, 0.0], [0.0, 10.88, 0.0], [0.0, 0.0, 32.95]], "sites_fractional": [["Si", 0.9804, 0.9882, 0.4154], ["Si", 0.2663, 0.2853, 0.4166], ["Si", 0.0149, 0.479, 0.4051], ["Si", 0.2547, 0.7841, 0.4144], ["Si", 0.4788, 0.9775, 0.4156], ["Si", 0.7935, 0.2823, 0.4227], ["Si", 0.4798, 0.4899, 0.417], ["Si", 0.7874, 0.778, 0.4029], ["Si", 0.1355, 0.3613, 0.365], ["Si", 0.3751, 0.1306, 0.3775], ["Si", 0.1207, 0.8863, 0.3695], ["Si", 0.367, 0.6297, 0.3744], ["Si", 0.6337, 0.3778, 0.3776], ["Si", 0.8736, 0.1339, 0.3732], ["Si", 0.6205, 0.8764, 0.3718], ["Si", 0.8878, 0.6186, 0.3697], ["Si", 0.9984, 0.2442, 0.3289], ["Si", 0.2542, 0.0088, 0.3317], ["Si", 0.0032, 0.7549, 0.3295], ["Si", 0.253, 0.5035, 0.3299], ["Si", 0.5043, 0.2523, 0.3343], ["Si", 0.751, 0.0042, 0.3317], ["Si", 0.4975, 0.7464, 0.3314], ["Si", 0.7488, 0.4997, 0.3316], ["Si", 0.125, 0.125, 0.2889], ["Si", 0.375, 0.375, 0.2889], ["Si", 0.125, 0.625, 0.2889], ["Si", 0.375, 0.875, 0.2889], ["Si", 0.625, 0.125, 0.2889], ["Si", 0.875, 0.375, 0.2889], ["Si", 0.625, 0.625, 0.2889], ["Si", 0.875, 0.875, 0.2889], ["Si", 0.0, 0.0, 0.2476], ["Si", 0.25, 0.25, 0.2476], ["Si", 0.0, 0.5, 0.2476], ["Si", 0.25, 0.75, 0.2476], ["Si", 0.5, 0.0, 0.2476], ["Si", 0.75, 0.25, 0.2476], ["Si", 0.5, 0.5, 0.2476], ["Si", 0.75, 0.75, 0.2476], ["Si", 0.125, 0.375, 0.2064], ["Si", 0.375, 0.125, 0.2064], ["Si", 0.125, 0.875, 0.2064], ["Si", 0.375, 0.625, 0.2064], ["Si", 0.625, 0.375, 0.2064], ["Si", 0.875, 0.125, 0.2064], ["Si", 0.625, 0.875, 0.2064], ["Si", 0.875, 0.625, 0.2064], ["Si", 0.0, 0.25, 0.1651], ["Si", 0.25, 0.0, 0.1651], ["Si", 0.0, 0.75, 0.1651], ["Si", 0.25, 0.5, 0.1651], ["Si", 0.5, 0.25, 0.1651], ["Si", 0.75, 0.0, 0.1651], ["Si", 0.5, 0.75, 0.1651], ["Si", 0.75, 0.5, 0.1651], ["Si", 0.125, 0.125, 0.1238], ["Si", 0.375, 0.375, 0.1238], ["Si", 0.125, 0.625, 0.1238], ["Si", 0.375, 0.875, 0.1238], ["Si", 0.625, 0.125, 0.1238], ["Si", 0.875, 0.375, 0.1238], ["Si", 0.625, 0.625, 0.1238], ["Si", 0.875, 0.875, 0.1238], ["Si", 0.0041, 0.9987, 0.0823], ["Si", 0.2511, 0.2474, 0.0803], ["Si", 0.0019, 0.4997, 0.0819], ["Si", 0.2481, 0.7485, 0.082], ["Si", 0.4973, 0.0023, 0.0817], ["Si", 0.7538, 0.2434, 0.0842], ["Si", 0.5015, 0.4998, 0.0833], ["Si", 0.7471, 0.7496, 0.0817], ["Si", 0.1292, 0.3789, 0.0399], ["Si", 0.371, 0.1169, 0.0366], ["Si", 0.123, 0.8713, 0.0394], ["Si", 0.376, 0.624, 0.0422], ["Si", 0.6237, 0.3638, 0.0456], ["Si", 0.8782, 0.1232, 0.0421], ["Si", 0.6222, 0.8791, 0.041], ["Si", 0.8692, 0.6176, 0.041], ["Si", 0.9897, 0.262, 0.0007], ["Si", 0.2659, 0.9669, 0.9944], ["Si", 0.9704, 0.7666, 0.0014], ["Si", 0.2812, 0.4817, 0.997], ["Si", 0.4863, 0.2659, 0.0003], ["Si", 0.7692, 0.983, 0.9997], ["Si", 0.4798, 0.7681, 0.001], ["Si", 0.765, 0.461, 0.0038], ["O", 0.3091, 0.5795, 0.6036], ["Al", 0.007, 0.607, 0.7061], ["Ge", 0.6531, 0.8065, 0.8537], ["O", 0.2146, 0.9987, 0.9492], ["Al", 0.5316, 0.9038, 0.5017], ["Ge", 0.2346, 0.5182, 0.9031], ["Al", 0.9755, 0.4733, 0.7919], ["N", 0.6874, 0.6321, 0.6383], ["N", 0.6081, 0.6424, 0.7349], ["O", 0.0292, 0.4652, 0.5015], ["N", 0.8803, 0.3658, 0.984], ["O", 0.6202, 0.6654, 0.8809], ["Ge", 0.3055, 0.6237, 0.6547], ["O", 0.8092, 0.4508, 0.5883], ["O", 0.7396, 0.7802, 0.5616], ["O", 0.6407, 0.0028, 0.5299], ["Al", 0.1264, 0.3357, 0.5018], ["N", 0.8043, 0.4708, 0.7781], ["Ge", 0.119, 0.0133, 0.8319], ["O", 0.7112, 0.9855, 0.6115], ["O", 0.8274, 0.121, 0.8735], ["Ge", 0.5883, 0.1238, 0.8121], ["Al", 0.6245, 0.6879, 0.5879], ["Ge", 0.6093, 0.6079, 0.5005], ["O", 0.7092, 0.896, 0.8911], ["N", 0.2595, 0.5508, 0.9536], ["Al", 0.7185, 0.1455, 0.5108], ["Al", 0.8582, 0.9881, 0.6378], ["Ge", 0.7196, 0.8892, 0.7655], ["Ge", 0.7071, 0.6053, 0.7795], ["O", 0.0622, 0.5498, 0.5932], ["N", 0.1902, 0.6608, 0.5249], ["O", 0.6793, 0.9874, 0.8057], ["O", 0.855, 0.0454, 0.5232], ["O", 0.1534, 0.4219, 0.7993], ["O", 0.7228, 0.3607, 0.662], ["Al", 0.2013, 0.4254, 0.747], ["O", 0.9363, 0.6565, 0.4679], ["O", 0.7789, 0.2358, 0.7333], ["O", 0.993, 0.6261, 0.8099], ["O", 0.8832, 0.5635, 0.9102], ["O", 0.489, 0.1278, 0.7691], ["Al", 0.1717, 0.8899, 0.6843], ["Ge", 0.2826, 0.4114, 0.831], ["O", 0.0682, 0.7717, 0.7018], ["N", 0.2153, 0.3801, 0.5485], ["O", 0.5758, 0.5595, 0.8087], ["N", 0.2778, 0.2725, 0.7367], ["O", 0.2833, 0.7916, 0.6574], ["Ge", 0.0618, 0.4605, 0.6365], ["O", 0.375, 0.8666, 0.9867], ["O", 0.3769, 0.8815, 0.5166], ["O", 0.4352, 0.9999, 0.6288], ["Ge", 0.5805, 0.9847, 0.6492], ["Ge", 0.4786, 0.5291, 0.7323], ["Al", 0.4062, 0.9481, 0.8446], ["O", 0.3792, 0.3688, 0.9955], ["O", 0.1983, 0.2776, 0.4593], ["O", 0.0071, 0.9055, 0.8116], ["O", 0.0695, 0.1805, 0.969], ["O", 0.3704, 0.8755, 0.421], ["N", 0.6982, 0.4864, 0.9575], ["O", 0.1628, 0.5478, 0.6726], ["Ge", 0.4268, 0.2756, 0.7609], ["Al", 0.8071, 0.0105, 0.9098], ["Ge", 0.6996, 0.4294, 0.5489], ["N", 0.1015, 0.1214, 0.8758], ["Ge", 0.7714, 0.9349, 0.5614], ["O", 0.1434, 0.1186, 0.7926], ["O", 0.1003, 0.9368, 0.532], ["N", 0.5472, 0.3762, 0.7415], ["O", 0.5341, 0.0054, 0.4594], ["Al", 0.751, 0.2151, 0.6821], ["O", 0.4941, 0.7719, 0.599], ["O", 0.7489, 0.2066, 0.462], ["N", 0.7404, 0.4954, 0.4984], ["O", 0.9329, 0.7831, 0.8779], ["O", 0.7328, 0.0421, 0.9574], ["O", 0.1311, 0.6291, 0.8846], ["O", 0.3472, 0.5482, 0.8565], ["Ge", 0.8596, 0.4156, 0.93], ["O", 0.1225, 0.5408, 0.4321], ["O", 0.9554, 0.9749, 0.9303], ["O", 0.0511, 0.2084, 0.5269], ["O", 0.3289, 0.5228, 0.7524], ["O", 0.8805, 0.1391, 0.6555], ["O", 0.0494, 0.4863, 0.7394], ["O", 0.4995, 0.823, 0.8381], ["Al", 0.0423, 0.1576, 0.6616], ["O", 0.6345, 0.1056, 0.6768], ["Al", 0.6135, 0.3616, 0.9271], ["O", 0.0596, 0.1776, 0.7124], ["O", 0.6848, 0.2699, 0.5421], ["O", 0.4882, 0.0804, 0.8511], ["Ge", 0.0162, 0.0578, 0.5062], ["O", 0.2521, 0.9295, 0.8424], ["O", 0.1847, 0.109, 0.585], ["O", 0.8734, 0.6773, 0.7278], ["N", 0.8997, 0.3991, 0.4318], ["O", 0.8566, 0.8608, 0.9951], ["O", 0.9305, 0.5187, 0.6628], ["O", 0.0283, 0.7215, 0.9589], ["Al", 0.0998, 0.636, 0.4762], ["Ge", 0.7723, 0.4917, 0.6391], ["Ge", 0.148, 0.2601, 0.5794], ["N", 0.7603, 0.7581, 0.8085], ["O", 0.5483, 0.2479, 0.9563], ["Ge", 0.186, 0.1312, 0.7406], ["O", 0.404, 0.3268, 0.8134], ["O", 0.0941, 0.9944, 0.648], ["O", 0.5161, 0.5484, 0.4597], ["O", 0.949, 0.3346, 0.8337], ["Ge", 0.7042, 0.3392, 0.7651], ["N", 0.6805, 0.259, 0.8139], ["O", 0.3809, 0.3802, 0.4228], ["O", 0.8724, 0.8815, 0.423], ["Al", 0.3732, 0.8591, 0.6143], ["O", 0.7475, 0.3423, 0.8964], ["O", 0.9313, 0.9534, 0.5908], ["N", 0.5829, 0.5559, 0.553], ["O", 0.1821, 0.7672, 0.4561], ["Ge", 0.9119, 0.8345, 0.7196], ["O", 0.5429, 0.7074, 0.9622], ["N", 0.0398, 0.0565, 0.4543], ["Ge", 0.8881, 0.5053, 0.4777], ["Ge", 0.0653, 0.2869, 0.8708], ["Al", 0.1035, 0.9694, 0.5907], ["Ge", 0.0799, 0.0692, 0.929], ["Ge", 0.9986, 0.6735, 0.9094], ["O", 0.5809, 0.85, 0.6795], ["O", 0.6025, 0.7634, 0.4879], ["Ge", 0.2008, 0.5441, 0.5645], ["O", 0.9928, 0.3355, 0.915], ["O", 0.233, 0.86, 0.585], ["N", 0.2107, 0.3677, 0.878], ["Ge", 0.9347, 0.7644, 0.8251], ["N", 0.0853, 0.2982, 0.6293], ["O", 0.5259, 0.4756, 0.9032], ["O", 0.2289, 0.9864, 0.7216], ["Al", 0.8029, 0.2594, 0.8516], ["Ge", 0.5937, 0.6879, 0.6802], ["Al", 0.608, 0.6029, 0.9305], ["O", 0.8511, 0.8747, 0.6729], ["Ge", 0.2368, 0.8217, 0.5309], ["Al", 0.5139, 0.5585, 0.8561], ["N", 0.4462, 0.5945, 0.6806]]}, "definitions": "The barrier for holes is the channel's valence edge less the insulator's, and that for electrons is the insulator's conduction edge less the channel's. By our own rule, the glass's valence edge passes over one filled level for every 20 anions, which in oxides usually puts it 0.2 to 0.7 eV under the highest, and with nitrogen can put it further. Its conduction edge passes over up to as many empty levels that are spread over fewer than ten atoms.", "notes_on_the_results": {"why_null": "Most of this design's stacks have no gap, so charge can cross their interfaces and pin the line-up. The mean barriers are left null, as are those of each stack with no gap."}, "run_times": ["r²SCAN and HSE06 on the channel's crystal in our DFT code (8 atoms): 26 s on 16 vCPUs (Intel Xeon).", "melt, quench and vibrations of the glass with PET-MAD, 6 runs (119 atoms): 2,184 to 2,567 s each on 4 vCPUs (AMD EPYC).", "r²SCAN relaxation of the glass in our DFT code, 6 runs (119 atoms): 237 to 521 s each on 16 vCPUs (Intel Xeon).", "levels of the glass in our DFT code, once with HSE06 and twice with dielectric-dependent PBE0, 6 runs (119 atoms): 256 to 928 s each on 16 vCPUs (AMD EPYC, Intel Xeon).", "melt and quench of the insulator on the channel with PET-MAD, 10 runs (234 atoms): 526 to 2,603 s each on 16 vCPUs (AMD EPYC, Intel Xeon).", "r²SCAN relaxation of the stack in our DFT code, 10 runs (234 atoms): 200 to 549 s each on 16 vCPUs (AMD EPYC, Intel Xeon)."]}